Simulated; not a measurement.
{"formula": "Sc3Zr2In3", "space_group": "Immm", "property": "magnetic moments under pressure", "method": {"name": "r²SCAN, from cells of slightly less and more volume with the shape and atoms relaxed, at 0 K", "program": "dft", "known_error": "In our tests of r²SCAN on three strongly magnetic metals, the net moment's fall with pressure was within 12% of the measured one in two of them, but three times too small in YFe₂, and in 29 crystals whose d ln m/d ln V was 1 or more, another meta-GGA found no magnetic order in half, and typically differed by a factor of two in the rest."}, "caution": "The crystal's structure or ground state is in some doubt; see the notes after the results.", "values": {"log_moment_slope_with_log_volume": 3.43, "hydrostatic_bulk_modulus_GPa": 78.5}, "structure": {"cell": {"a": 4.297, "b": 4.457, "c": 18.841}, "sites": [["Sc", "2a", 0, 0, 0], ["Sc", "4j", 0.5, 0, 0.3787], ["Zr", "4i", 0, 0, 0.2454], ["In", "2c", 0.5, 0.5, 0], ["In", "4j", 0.5, 0, 0.1279]], "relaxed_in": "r²SCAN", "starting_structure": "a calculated one from the Alexandria database"}, "ground_state": {"method": "r²SCAN", "program": "dft", "energy_above_hull_meV_per_atom": 21, "magnetic_order": "antiferromagnetic", "kind_of_order_is_decided_in_this_method": false}, "notes_on_the_results": {"notes": ["With 2% less and more volume (steps of 0.02 in ln V), and the shape and atoms relaxed, in the same magnetic order, the pressure changes by +1.64 and −1.51 GPa, which is a bulk modulus of 78.5 GPa. Each 1% of volume changes a by 0.26%, b by 0.36% and c by 0.37%.", "The integral of the spin density's size, which is 0.21 μB per atom, changes by −6.89% when squeezed and by +6.84% when stretched, so d ln m/d ln V is 3.43.", "The remaining notes are on the crystal's structure and ground state.", "The magnetic order is undecided, since the lowest states are too close to rank with confidence. DFT often gives a metal weak moments that the real one lacks, so this one's may not be real."]}, "run_times": {"this_property": ["r²SCAN relaxation in a fixed cell, 7 runs (16 atoms, 288 k-points, spin-polarised): from 45 s (1 step) to 1.7 min (4 steps) on 16 vCPUs (AMD EPYC), summing to 9.4 min."]}}